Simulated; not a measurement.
{"formula": "Hg2Cd2ZnTe5", "space_group": "I-4m2", "property": "surface energy and band edges", "of": {"face": "(1 0 1)", "terminations": ["Hg, with Te at 0.23 Å and Cd at 0.93 Å beneath it as cut", "Te, with Zn at 0.20 Å beneath it as cut"]}, "method": {"name": "r²SCAN+rVV10 on a slab", "program": "dft"}, "notes": ["The cut breaks 2.7 Cd–Te (2.81 to 2.82 Å), 2.7 Hg–Te (2.81 to 2.82 Å) and 1.3 Zn–Te (2.67 Å) bonds per nm², for the two new faces together.", "The slab's two sides differ, so its energy and stress are their means, and any pair of numbers is in the order of the terminations.", "The slab is bare and stoichiometric. A learned potential (PET-OMat) chose its cut.", "The values leave out spin–orbit coupling.", "The remaining notes are on the crystal's structure and ground state.", "The ground state's two gaps alone don't show whether spin–orbit coupling has inverted the bands.", "With spin–orbit coupling a gap in r²SCAN+rVV10 is usually too narrow, unless the bands are inverted, so it needn't be nearer the real one than the gap without."], "caution": "Some of these results are doubtful; see the notes after them.", "structure": {"cell": {"a": 4.536, "c": 32.356}, "sites": [["Hg", "4e", 0, 0, 0.1985], ["Cd", "4e", 0, 0, 0.4046], ["Zn", "2a", 0, 0, 0], ["Te", "2c", 0, 0.5, 0.25], ["Te", "4f", 0, 0.5, 0.0438], ["Te", "4f", 0, 0.5, 0.6467]], "relaxed_in": "r²SCAN+rVV10", "starting_structure": "a calculated one, made by putting other elements into a structure from the Materials Project or the Crystallography Open Database and relaxing it with the learned potential PET-OMat", "slab": {"atoms": 50, "thickness_A": 22.5, "surface_cell": {"a": 4.54, "b": 16.49, "gamma": 97.9}}}, "values": {"mean_surface_energy_J_per_m2": null, "ionisation_energy_eV": null, "electron_affinity_eV": null}, "ground_state": {"method": "r²SCAN+rVV10", "program": "dft", "energy_above_hull_meV_per_atom": 11, "magnetic_order": "none"}, "notes_on_the_results": {"notes": ["As cut, the slab seems to have an electric field inside, from a polar cut or from charge that passes between its sides, and it wasn't relaxed. Another termination of this face needn't have one. Such a field tilts a slab's levels, and makes its energy depend on its thickness. So its figures are unreliable, and none is given as a value.", "The remaining notes are on the crystal's structure and ground state.", "In r²SCAN+rVV10, a gap as narrow as this crystal's is often half the real one, or less."], "on_the_method": {"known_error": "None applies, since it gives no value."}}, "run_times": {"this_property": ["The learned potential PET-OMat, first guess at the structure, which DFT may not use (10 atoms): 8 s on 4 vCPUs (AMD EPYC).", "The learned potential PET-OMat, screening and relaxations of candidate slabs, 4 runs (at most 128 atoms): from 45 s (1 face) to 5.9 min (14 faces) on 16 vCPUs, summing to 8.7 min.", "r²SCAN+rVV10 single point, 13 runs: from 26 s (50 atoms, 3 k-points, cell with vacuum) to 3.8 min (50 atoms, 48 k-points, cell with vacuum) on 16 vCPUs (AMD EPYC), summing to 21 min.", "r²SCAN+rVV10 single point (20 atoms, 9 k-points, cell with vacuum): 33 s on 4 vCPUs (AMD EPYC).", "r²SCAN+rVV10 single point, 5 runs: from 46 s (10 atoms, 150 k-points) to 2.0 min (50 atoms, 7 k-points, cell with vacuum) on 4 vCPUs, summing to 6.3 min.", "r²SCAN+rVV10 single point (20 atoms, 25 k-points, cell with vacuum): 21 s on 16 vCPUs (AMD EPYC).", "r²SCAN+rVV10 single point (50 atoms, 10 k-points, cell with vacuum): 5 s on one H100 GPU.", "r²SCAN+rVV10 relaxation in a fixed cell (20 atoms, 16 k-points, cell with vacuum, 4 steps): 1.7 min on 4 vCPUs (Intel Xeon 6975P-C).", "r²SCAN+rVV10 relaxation in a fixed cell, 2 runs (50 atoms, cell with vacuum): 6 s (5 k-points, 4 steps) and 6 s (4 k-points, 6 steps) on one H100 GPU.", "r²SCAN+rVV10 relaxation in a fixed cell, 3 runs (cell with vacuum): from 62 s (40 atoms, 16 k-points, 5 steps) to 2.5 min (80 atoms, 5 k-points, 6 steps) on 16 vCPUs (AMD EPYC), summing to 5.8 min.", "r²SCAN+rVV10 single point with band energies, 3 runs (cell with vacuum): from 60 s (40 atoms, 25 k-points, bands at 13 k-points) to 4.9 min (80 atoms, 10 k-points, bands at 10 k-points) on 16 vCPUs (AMD EPYC), summing to 10 min.", "r²SCAN+rVV10 single point with band energies, 2 runs (10 atoms, bands at 1 k-point): 12 s (49 k-points) and 14 s (81 k-points) on 4 vCPUs (AMD EPYC).", "HSE06 single point with band energies (10 atoms, 49 k-points, bands at 1 k-point): 37 s on 16 vCPUs (AMD EPYC).", "HSE06 single point, 3 runs (cell with vacuum): from 70 s (20 atoms, 9 k-points) to 4.6 min (50 atoms, 4 k-points) on 16 vCPUs (AMD EPYC), summing to 10 min.", "Together these used 16 vCPU-hours and 17 s of an H100.", "These runs were for 5 cuts of its faces together."]}}